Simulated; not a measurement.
{"material": "amorphous SiO₂/largely crystalline HfO₂ with an oxide layer of 50% Pr and 50% Ti, at 3.6×10¹⁴ cations/cm²", "family": "thinner and thicker dipole layers between amorphous silica and largely crystalline hafnia", "design": {"dopant": "Pr", "codopant": "Ti", "share": 50, "cations": 4}, "added_cations_1e14_per_cm2": {"Pr": 1.81, "Ti": 1.81}, "method": "Learned potentials made this structure. NEP89 quenched the two films, and PET-MAD relaxed them, and then, with every mass set to 25 u, melted the middle of the stack at 5000 K, held it at 3200 K for 4.5 ps, cooled it to 1400 K in 9 ps and then to 100 K, and relaxed it. r²SCAN in our DFT code at 500 eV (PAW, Γ point, dipole correction) then relaxed it for up to 12 steps, towards 0.12 eV/Å. Atoms tagged 0 stayed where the potentials put them, and those tagged 2 moved as one body. The undoped stacks' and crystalline oxides' values were calculated beforehand in our DFT code, with the same PAW files. A threshold shift is the vacuum step of a blank, which is the same stack with a layer of HfO₂, less this stack's. The learned potential is poor for open 4f shells, so it melted La in place of Pr, and only the DFT relaxation tells the two apart. There Pr is trivalent, with its 4f electrons held in the core, so their levels are left out of the gap. The blank's layer has as many cations as this one. What HSE06 adds to the blank is taken from a blank with eight. No cell was tested for whether bonds still join the silica to the hafnia.", "check_against_measurements": "At this dose the method failed its check. With La, Al and Y, mean shifts from the blank were 0.165 V off, where predicting no shift gives 0.166, though the three came out in the measured order. From the stack with no layer, which wasn't the check's zero, they were 0.05 V off. The measured values were interpolated or scaled from other doses, and the other elements and quantities are unchecked at this one. No measured shift was compared for Pr. Measured with Ti alone, in other stacks: about +0.25 V for 1 nm of its oxide (Maeng et al., Applied Physics Letters 96, 082905, 2010).", "limits": "There is no silicon channel, gate metal or fixed charge, and the layer was put at the interface by hand. The potentials have no explicit long-range electrostatics. PET-MAD's energies favour large dipoles more than r²SCAN's do, so it probably exaggerates differences between layers. The slab's free faces can set its gap. The melt's height is fixed by an assumed volume for each oxide, which the added thickness mostly repeats.", "note": "This is one small glass. Its step scatters from glass to glass by 0.6 to 1.2 V, depending on the layer, so only the mean of many is a prediction. A state's shares are as our DFT code divides it among the atoms, and another division would give other shares.", "caution": "Some of these results are doubtful; see the notes after them.", "zero_of_the_shifts": "The blank only adds HfO₂ to HfO₂, which should shift nothing, yet its vacuum step lies 0.21 ± 0.05 V from that of the stack with no layer, for an unknown cause. So the zero of these shifts is unsure by about that much, and those from the blank were mostly more negative than the measured ones.", "threshold_shift_of_all_cells_V": {"mean": -0.266, "standard_error": 0.067, "cells": 128, "mean_from_the_stack_with_no_layer": -0.053}, "r2SCAN": {"vacuum_step_hafnia_less_silica_eV": -0.78, "slab_gap_eV": 3.089, "highest_filled_state_shares": {"O": 0.95, "Si": 0.0, "Hf": 0.03, "Ti": 0.0, "Pr": 0.02}, "lowest_empty_state_shares": {"O": 0.2, "Si": 0.02, "Hf": 0.0, "Ti": 0.77, "Pr": 0.01}, "threshold_shift_V": -0.858, "largest_force_left_eV_per_angstrom": 0.394, "dopants": {"Pr": {"effective_coordination_number": 5.12, "oxygen_bond_angstrom": 2.397, "share_of_its_oxygens_on_Si": 0.44, "share_of_its_oxygens_on_Hf": 0.67}, "Ti": {"effective_coordination_number": 3.84, "oxygen_bond_angstrom": 1.812, "share_of_its_oxygens_on_Si": 0.62, "share_of_its_oxygens_on_Hf": 0.38}}, "Si_O_Si_bridges": 44, "oxygens_on_one_Si": 8, "O_O_bonds": 0}, "HSE06_on_that_structure": {"vacuum_step_hafnia_less_silica_eV": -0.867, "slab_gap_eV": 4.371}, "structure_from_the_learned_potentials": {"cell_angstrom": [10.5, 10.5, 28.0], "elements": "O O Si O Si O Si O O O O Si O Si O O Si O O O O O O Si O O O O Si O O O Si Si Si O O Si O O Si O Si O O Si Si O O Si O Si Si O Si Si O O O O O O O O O O O Si O O Si Si O O Hf Hf O O O Hf Hf O O O O Hf Hf O Hf O Hf Hf O O O O O O O Hf Hf O O O O O O O O O Hf Hf O O O Hf Hf O O Hf O Hf O O O O Hf O Hf Hf O Hf Hf O O O O O Hf O Hf O O O O Ti O Pr Ti O O O O Pr O", "tags": "00001100111011010101000000110000100001011011001110101111010001100100101011122122111212212221211121221111211112211212122221222111222112221212122111111111111", "positions_angstrom": [[2.664, 7.051, 7.57], [5.564, 3.476, 8.041], [6.219, 0.589, 7.071], [2.446, 10.055, 8.981], [3.657, 3.392, 12.132], [8.315, 0.397, 10.724], [6.163, 3.412, 6.541], [1.375, 8.033, 5.537], [0.132, 1.133, 12.066], [7.022, 8.101, 13.337], [10.0, 9.032, 11.853], [8.824, 4.387, 7.359], [4.056, 4.626, 13.136], [5.861, 1.359, 12.208], [7.292, 1.156, 8.183], [1.227, 6.65, 11.734], [5.41, 6.345, 6.047], [3.613, 7.002, 9.989], [6.736, 7.254, 5.738], [0.041, 0.016, 9.773], [0.376, 8.959, 7.788], [8.032, 5.595, 8.039], [9.531, 3.603, 8.599], [0.558, 3.048, 8.621], [3.46, 4.846, 8.62], [6.916, 9.828, 6.337], [4.46, 2.056, 12.625], [5.9, 1.184, 10.556], [0.179, 8.973, 6.19], [4.008, 6.889, 5.353], [3.392, 2.081, 8.641], [5.607, 4.732, 5.723], [0.578, 2.685, 11.715], [7.649, 8.38, 6.529], [3.836, 6.4, 8.497], [9.908, 4.815, 6.218], [5.872, 1.86, 6.074], [9.823, 0.025, 11.191], [5.21, 6.528, 7.646], [1.219, 8.219, 10.114], [8.038, 3.374, 11.846], [7.77, 8.082, 8.139], [2.47, 7.551, 11.024], [9.596, 7.018, 9.817], [9.162, 8.438, 5.891], [3.307, 0.58, 8.019], [8.131, 6.844, 9.111], [7.182, 2.243, 12.661], [7.136, 6.844, 10.409], [0.934, 4.253, 6.113], [2.018, 3.112, 12.359], [4.21, 3.451, 8.905], [7.346, 1.4, 9.836], [5.96, 10.418, 12.861], [1.006, 9.465, 9.119], [6.043, 9.292, 14.022], [0.987, 2.714, 5.491], [4.197, 3.57, 10.577], [1.383, 4.032, 7.642], [1.86, 5.415, 5.479], [4.829, 0.07, 7.767], [0.956, 2.897, 10.145], [7.789, 2.918, 10.28], [2.594, 0.757, 6.564], [7.766, 3.491, 6.559], [7.375, 4.796, 12.277], [0.278, 0.039, 5.684], [2.464, 6.873, 5.95], [3.082, 8.512, 12.083], [0.528, 1.597, 7.873], [10.32, 7.436, 11.25], [1.073, 1.298, 6.343], [2.04, 4.962, 16.911], [10.096, 1.58, 17.006], [8.808, 5.213, 18.55], [2.428, 8.57, 22.226], [0.958, 8.573, 20.833], [2.349, 8.488, 16.771], [8.929, 8.581, 20.625], [2.43, 1.568, 22.226], [8.774, 8.437, 18.473], [7.892, 7.773, 16.651], [4.626, 5.056, 16.782], [1.282, 10.321, 22.647], [7.628, 10.112, 18.4], [2.429, 5.066, 22.224], [10.346, 3.319, 21.11], [2.062, 1.728, 16.919], [7.683, 5.072, 22.21], [3.727, 6.819, 22.596], [5.092, 6.82, 21.12], [3.41, 1.523, 18.499], [3.726, 10.319, 22.601], [10.081, 5.047, 17.024], [6.094, 6.228, 15.092], [7.543, 6.838, 18.882], [8.929, 1.57, 20.628], [7.25, 1.854, 17.439], [0.961, 5.069, 20.827], [5.09, 10.32, 21.123], [3.398, 5.093, 18.498], [2.359, 10.274, 18.578], [2.199, 3.334, 18.896], [10.235, 8.63, 17.094], [3.675, 8.574, 20.64], [4.744, 1.445, 16.927], [10.14, 6.809, 18.927], [4.804, 3.325, 18.889], [4.853, 10.378, 18.972], [6.204, 8.572, 20.827], [5.093, 3.319, 21.12], [0.848, 3.336, 17.415], [0.686, 10.04, 15.09], [6.207, 1.568, 20.834], [9.817, 3.301, 18.95], [10.348, 6.821, 21.109], [3.556, 8.536, 18.448], [8.98, 6.824, 22.578], [6.536, 10.318, 22.645], [7.682, 8.572, 22.212], [8.932, 5.072, 20.625], [6.234, 6.703, 17.2], [1.282, 3.32, 22.647], [8.978, 10.323, 22.588], [3.678, 1.567, 20.64], [10.126, 10.317, 18.968], [0.925, 10.395, 17.041], [0.627, 7.119, 15.108], [7.684, 1.569, 22.216], [10.344, 10.323, 21.113], [3.727, 3.316, 22.596], [6.08, 10.408, 17.139], [8.851, 1.366, 18.53], [6.207, 5.072, 20.826], [6.537, 3.324, 22.641], [1.285, 6.818, 22.641], [2.338, 6.829, 18.668], [8.977, 3.322, 22.581], [0.935, 6.782, 17.07], [3.678, 5.066, 20.64], [5.87, 3.231, 17.09], [0.96, 1.572, 20.831], [6.538, 6.822, 22.64], [4.846, 6.682, 18.909], [4.61, 8.836, 14.513], [7.455, 6.628, 12.198], [9.678, 3.472, 12.091], [2.397, 8.619, 14.286], [4.963, 4.92, 14.801], [5.214, 8.539, 17.202], [6.874, 9.964, 15.29], [9.225, 6.794, 12.359], [7.176, 4.732, 17.51], [9.274, 8.473, 14.841], [5.824, 3.429, 15.103]]}, "structure_after_r2SCAN": {"cell_angstrom": [10.5, 10.5, 28.0], "elements": "O O Si O Si O Si O O O O Si O Si O O Si O O O O O O Si O O O O Si O O O Si Si Si O O Si O O Si O Si O O Si Si O O Si O Si Si O Si Si O O O O O O O O O O O Si O O Si Si O O Hf Hf O O O Hf Hf O O O O Hf Hf O Hf O Hf Hf O O O O O O O Hf Hf O O O O O O O O O Hf Hf O O O Hf Hf O O Hf O Hf O O O O Hf O Hf Hf O Hf Hf O O O O O Hf O Hf O O O O Ti O Pr Ti O O O O Pr O", "tags": "00001100111011010101000000110000100001011011001110101111010001100100101011122122111212212221211121221111211112211212122221222111222112221212122111111111111", "positions_angstrom": [[2.664, 7.051, 7.57], [5.564, 3.476, 8.041], [6.219, 0.589, 7.071], [2.446, 10.055, 8.981], [3.635, 3.098, 12.084], [8.279, 0.16, 10.672], [6.163, 3.412, 6.541], [1.375, 8.033, 5.537], [0.056, 0.983, 12.065], [6.612, 7.576, 13.123], [9.94, 8.867, 11.818], [8.824, 4.387, 7.359], [4.032, 4.248, 13.171], [5.867, 1.06, 12.192], [7.292, 1.156, 8.183], [1.188, 6.573, 11.708], [5.41, 6.345, 6.047], [3.62, 6.98, 9.99], [6.736, 7.254, 5.738], [0.045, -0.051, 9.788], [0.376, 8.959, 7.788], [8.032, 5.595, 8.039], [9.531, 3.603, 8.599], [0.558, 3.048, 8.621], [3.46, 4.846, 8.62], [6.916, 9.828, 6.337], [4.429, 1.736, 12.511], [5.905, 0.947, 10.538], [0.179, 8.973, 6.19], [4.008, 6.889, 5.353], [3.392, 2.081, 8.641], [5.607, 4.732, 5.723], [0.54, 2.516, 11.707], [7.649, 8.38, 6.529], [3.836, 6.4, 8.497], [9.908, 4.815, 6.218], [5.872, 1.86, 6.074], [9.784, -0.136, 11.18], [5.21, 6.528, 7.646], [1.269, 8.18, 10.101], [8.033, 3.124, 11.85], [7.77, 8.082, 8.139], [2.459, 7.492, 11.026], [9.583, 6.96, 9.797], [9.162, 8.438, 5.891], [3.307, 0.58, 8.019], [8.123, 6.826, 9.082], [7.187, 1.961, 12.623], [7.069, 6.692, 10.308], [0.934, 4.253, 6.113], [2.008, 2.838, 12.336], [4.21, 3.451, 8.905], [7.344, 1.222, 9.832], [6.006, 10.124, 12.883], [1.026, 9.425, 9.125], [6.076, 8.906, 13.952], [0.987, 2.714, 5.491], [4.194, 3.479, 10.578], [1.383, 4.032, 7.642], [1.86, 5.415, 5.479], [4.829, 0.07, 7.767], [0.908, 2.839, 10.153], [7.833, 2.712, 10.278], [2.594, 0.757, 6.564], [7.766, 3.491, 6.559], [7.296, 4.52, 12.223], [0.278, 0.039, 5.684], [2.464, 6.873, 5.95], [3.119, 8.31, 12.173], [0.528, 1.597, 7.873], [10.248, 7.306, 11.265], [1.073, 1.298, 6.343], [2.12, 3.797, 16.749], [10.155, 0.422, 16.877], [8.886, 4.078, 18.394], [2.481, 7.426, 22.07], [1.011, 7.429, 20.677], [2.456, 7.51, 16.688], [8.982, 7.437, 20.469], [2.483, 0.424, 22.07], [8.84, 7.336, 18.324], [7.98, 6.711, 16.506], [4.702, 4.06, 16.662], [1.336, 9.178, 22.491], [7.68, 8.99, 18.116], [2.482, 3.922, 22.068], [10.399, 2.176, 20.954], [2.128, 0.567, 16.813], [7.736, 3.928, 22.054], [3.78, 5.675, 22.44], [5.145, 5.677, 20.964], [3.49, 0.416, 18.362], [3.779, 9.175, 22.445], [10.151, 3.93, 16.849], [6.2, 5.322, 15.014], [7.629, 5.725, 18.754], [8.982, 0.427, 20.472], [7.294, 0.796, 17.295], [1.014, 3.925, 20.671], [5.143, 9.176, 20.967], [3.455, 3.973, 18.356], [2.416, 9.176, 18.555], [2.249, 2.21, 18.751], [10.346, 7.484, 16.977], [3.728, 7.43, 20.484], [4.797, 0.391, 16.774], [10.204, 5.661, 18.771], [4.859, 2.232, 18.721], [4.924, 9.264, 18.79], [6.258, 7.428, 20.671], [5.146, 2.176, 20.964], [0.915, 2.182, 17.264], [0.794, 8.956, 14.999], [6.26, 0.425, 20.678], [9.88, 2.172, 18.783], [10.401, 5.677, 20.953], [3.649, 7.437, 18.334], [9.033, 5.68, 22.422], [6.589, 9.174, 22.489], [7.735, 7.428, 22.056], [8.986, 3.929, 20.469], [6.334, 5.62, 17.125], [1.335, 2.177, 22.491], [9.031, 9.179, 22.432], [3.732, 0.423, 20.484], [10.164, 9.17, 18.821], [1.022, 9.252, 17.02], [0.822, 6.075, 14.969], [7.737, 0.426, 22.06], [10.397, 9.179, 20.957], [3.78, 2.172, 22.44], [6.067, 9.299, 16.87], [8.87, 0.231, 18.356], [6.26, 3.928, 20.67], [6.59, 2.18, 22.485], [1.338, 5.674, 22.485], [2.405, 5.716, 18.455], [9.03, 2.178, 22.425], [0.99, 5.608, 16.899], [3.732, 3.923, 20.484], [5.93, 2.149, 16.914], [1.014, 0.428, 20.675], [6.591, 5.678, 22.484], [4.904, 5.571, 18.801], [4.74, 8.662, 14.785], [7.345, 6.325, 12.056], [9.653, 3.309, 12.128], [2.592, 7.682, 14.341], [5.055, 4.044, 14.745], [5.284, 7.406, 17.07], [7.201, 9.165, 15.11], [9.147, 6.6, 12.33], [7.241, 3.64, 17.357], [9.416, 7.528, 14.79], [5.846, 2.479, 14.948]]}, "notes_on_the_results": {"known_limit": "Where our DFT code holds a lanthanide's 4f shell in the core, it uses pslibrary's PAW files with an added f projector. That projector was set by agreement with VASP, so a repeat in VASP isn't wholly independent. "}, "run_times": ["melt and quench of 2 cells with the learned potential PET-MAD, 64 runs (155 atoms): 2,982 to 7,378 s each on 4 vCPUs (AMD EPYC, Intel Xeon).", "r²SCAN relaxation in our DFT code, 128 runs (155 atoms): 131 to 1,157 s each on 16 vCPUs (AMD EPYC, Intel Xeon).", "HSE06 single point in our DFT code, 4 runs (155 atoms): 582 to 663 s each on 16 vCPUs (AMD EPYC)."]}